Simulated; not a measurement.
{"step": "CH3CCC* → CH2CCC* + H*", "face": "CoSi₂(110)", "about": "Part of a network of reactions for the thermal atomic layer deposition of CoSi2 on itself. The slab was cut from the crystal at rev-vdW-DF2's lattice (a = 5.349 Å), and is 7.6 Å thick, with its lowest 60% of atoms held and Co and Si outermost. In rev-vdW-DF2 its surface energy is 16% above that of the lowest face that was tried, (111), at chemical potentials midway between those of the film's equilibria with its two neighbouring solids. In rev-vdW-DF2's tests of this slab with Cl, CO and an adatom, a finer k-mesh than the energies' moved an energy of adsorption by up to 0.03 eV (1.8%), a wider cell (where the site was the same) by 0.02 eV (1.3%), and more held layers by 0.03 eV (1.8%), where the percentages are of those energies' mean size.", "method": "Plane-wave PAW DFT in our DFT code. rev-vdW-DF2 made the structures and vibrations, from starts that learned potentials proposed, and r²SCAN+rVV10, optB88-vdW and RPBE are single points on those structures. optB88-vdW is close kin to rev-vdW-DF2, so their agreement shows little, and RPBE has no dispersion, so it binds large fragments too weakly. A star marks what is adsorbed. Each fragment is alone in its cell on a clean face, where a film that grows is crowded and rough. Energies are electronic, with no zero-point energy unless they say so. The slab is Co30Si60, with its lowest 54 atoms held, in a cell of 1.21 nm² by 25 Å, with a dipole correction. Its k-mesh is 2×2 shifted for structures and 3×3 shifted for energies, which are extrapolated from a Gaussian smearing of 0.2 eV. Each energy had a search for lower electronic states. rev-vdW-DF2's also tested for a magnet, and the other methods have spin only where it found one. Wavenumbers are with the slab held still, so by the reduced mass the stretch of a bond to one of its atoms is too low, by up to about half where that atom is much the lighter. Reactants and products are each at their lowest found, and apart, from runs that aren't among those timed here. Atoms count as bonded within 1.22 times the sum of their covalent radii plus 0.1 Å, and hollows of different stacking aren't told apart.", "search": "The learned potential PET-MAD began 18 scans and 40 guesses with the bonds half made, and refined the lowest, which it also tried at 24 other places. Another learned potential climbed from 32 copies of the lowest tops. DFT tried 3 of the lowest paths, and a lower one may exist. Moves between sites and conformers are taken to be faster than the step. One calculator jumped between all these structures, which is the likely cause of any warning on its trajectory's energy.", "known_errors": ["Against 15 barriers of small molecules on Ru, Rh, Ir and NiAl, derived from measurements (three are those of functionals that match molecular beams, one of them RPBE), the mean absolute error was 0.41 eV (46% of the mean size) in rev-vdW-DF2, 0.50 (55%) in r²SCAN+rVV10, 0.35 (39%) in optB88-vdW and 0.16 (18%) in RPBE. On average rev-vdW-DF2 put the 7 from the gas 0.56 eV (77%) too low, the 5 splittings on the surface 0.29 eV (31%) too low and the 3 recombinations 0.28 eV (22%) too high. In rev-vdW-DF2, 29 differences between them of over 0.2 eV (0.87 on average) were 58% off, and 86% had the right sign. So rev-vdW-DF2 missed our pass mark (0.2 eV and 25%, with differences under 50% off and 85% right in sign). RPBE met it. Trends between faces are barely tested. No measured case had a halogen, a precursor or a large ligand, or was on Mo or a silicide.", "A random 162 steps were searched again on PET-MAD alone, about three times as hard and from another seed. In rev-vdW-DF2 its top was over 0.1 eV lower (about 14% of a typical barrier) in 24, and that much higher in 11. Only 10 of the lower ones were converged saddles that lead to the products, and those were at most 0.5 eV lower.", "As a test of the program alone, VASP made r²SCAN+rVV10 single points on the same structures for 1099 steps of smaller fragments without spin. Its barriers differed from our DFT code's by a mean 0.004 eV (0.6% of their mean size), and by at most 0.03."], "outcome": "The top is a saddle that was converged on DFT's forces, with a negative curvature along its mode. DFT relaxations from its two sides gave the structures before and after it. Those could stop at 0.05 eV/Å, so either may be a shelf and no true minimum.", "top_above_the_reactants_eV": {"rev-vdW-DF2": 0.66, "r²SCAN+rVV10": 0.65, "optB88-vdW": 0.73, "RPBE": 0.79, "range": "0.14 eV, 20% of their mean size (0.08 eV without RPBE)"}, "reaction_energy_eV": {"rev-vdW-DF2": 0.34, "r²SCAN+rVV10": 0.24, "optB88-vdW": 0.4, "RPBE": 0.5, "range": "0.26 eV, 70% of their mean size (0.16 eV without RPBE)", "signs": "agree"}, "rates": {"about": "By transition-state theory, at kT/h over the highest in free energy of the top and the two sides, with no tunnelling, diffusion or count of equivalent paths. Where two fragments meet, a constant is per site, and is to be multiplied by both coverages. The adsorbate's atoms vibrate harmonically on a rigid slab, with imaginary modes and those under 50 cm⁻¹ raised to that, which understates the entropy of what is loosely bound.", "°C": [200, 300, 400], "forward": {"rev-vdW-DF2_zero_point_change_to_the_top_eV": -0.14, "rev-vdW-DF2_prefactor_over_the_top_at_300_°C_per_s": "2.7e+12", "log10_rate_constant_per_s": {"rev-vdW-DF2": [6.9, 7.9, 8.6], "r²SCAN+rVV10": [6.9, 7.9, 8.6], "optB88-vdW": [6.0, 7.2, 8.0], "RPBE": [5.4, 6.7, 7.6], "range": [1.5, 1.2, 1.0], "range_without_RPBE": [0.9, 0.7, 0.6]}}, "backward": {"rev-vdW-DF2_zero_point_change_to_the_top_eV": -0.02, "rev-vdW-DF2_prefactor_over_the_top_at_300_°C_per_s": "1.0e+13", "log10_rate_constant_per_s": {"rev-vdW-DF2": [9.8, 10.4, 10.8], "r²SCAN+rVV10": [8.8, 9.6, 10.2], "optB88-vdW": [9.6, 10.2, 10.7], "RPBE": [10.0, 10.6, 11.0], "range": [1.2, 1.0, 0.8], "range_without_RPBE": [1.0, 0.8, 0.6]}}}, "in_rev-vdW-DF2": {"apart": {"CH3CCC*": "C to 1 Co and 1 Si (×2)", "CH2CCC*": "C to 1 Co and 1 Si (×2); C to 1 Co", "H*": "H to 1 Co and 1 Si"}, "along_the_path": {"before": {"eV_against_the_top_on_the_structures_mesh": -0.56, "parting_C4–H5_Å": 1.1, "bonded": "C to 1 Co and 1 Si (×2)"}, "top": {"eV_against_the_top_on_the_structures_mesh": 0.0, "parting_C4–H5_Å": 1.66, "bonded": "C to 1 Co and 1 Si (×2); C to 1 Co; H to 1 Co"}, "after": {"eV_against_the_top_on_the_structures_mesh": -0.19, "parting_C4–H5_Å": 2.34, "bonded": "C to 1 Co and 1 Si (×2); C to 1 Co; H to 1 Co and 1 Si"}}, "at_the_top": {"bonds_to_the_slab_Å": {"C1–Co(s)": [1.87], "C1–Si(s)": [2.03], "C3–Si(s)": [1.92], "C3–Co(s)": [2.06], "C4–Co(s)": [2.1], "H5–Co(s)": [1.54]}, "own_bonds_Å": {"C1–C2": 1.28, "C2–C3": 1.39, "C3–C4": 1.44, "C4–H6": 1.09, "C4–H7": 1.09}, "bader_charge_e": -1.59, "bader_charges_e": {"C1": -0.66, "C2": -0.27, "C3": -0.63, "C4": -0.07, "H5": -0.08, "H6": 0.06, "H7": 0.06}, "work_function_eV": {"clean": 5.09, "with_it": 4.76}, "d_band_centre_of_the_bonded_atoms_when_clean_eV": -1.17, "largest_move_of_a_slab_atom_Å": 0.26, "wavenumbers_cm-1": "837i 178 211 263 298 337 375 430 453 494 568 862 912 1044 1084 1317 1425 1811 1824 3003 3081", "structure_Å": "C1 0.00 0.00 1.10; C2 1.17 0.35 1.48; C3 2.55 0.34 1.45; C4 3.51 1.05 2.24; H5 4.28 2.27 1.43; H6 4.42 0.53 2.54; H7 3.11 1.73 3.00; Co(s) -1.55 -0.14 0.06; Si(s) 0.29 -1.65 -0.05; Co(s) 3.59 1.62 0.22; Si(s) 3.09 -0.78 -0.02"}}, "run_times": ["a search for a fragment's poses with the learned potential PET-MAD (97 atoms): 974 s on 16 vCPUs (Intel Xeon).", "a search for a step's saddles with the learned potential PET-MAD (97 atoms): 577 s on 16 vCPUs (AMD EPYC).", "rev-vdW-DF2 search for a saddle and its ends in our DFT code, with the learned potential PET-MAD choosing the steps, 2 runs (97 atoms): 462 to 861 s each on 16 vCPUs (AMD EPYC, Intel Xeon).", "rev-vdW-DF2 relaxation of a slab in our DFT code (90 atoms): 25 s on 16 vCPUs (AMD EPYC).", "rev-vdW-DF2 single point on a slab in our DFT code, with a search for lower electronic states, 3 runs (90 to 97 atoms): 59 to 470 s each on 16 vCPUs (AMD EPYC, Intel Xeon).", "r²SCAN+rVV10 single point on a slab in our DFT code, with a search for lower electronic states, 2 runs (90 to 97 atoms): 110 to 132 s each on 16 vCPUs (AMD EPYC).", "optB88-vdW single point on a slab in our DFT code, with a search for lower electronic states, 2 runs (90 to 97 atoms): 49 to 154 s each on 16 vCPUs (AMD EPYC, Intel Xeon).", "RPBE single point on a slab in our DFT code, with a search for lower electronic states, 2 runs (90 to 97 atoms): 38 to 59 s each on 16 vCPUs (AMD EPYC).", "searches for saddles and their ends with a learned potential, and not DFT (97 atoms): 17 s on one shared H100.", "rev-vdW-DF2 force constants of an adsorbate by finite differences in our DFT code, 2 runs (97 atoms): 477 to 838 s each on 16 vCPUs (Intel Xeon)."]}